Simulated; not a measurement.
{"material": "amorphous SiO₂/largely crystalline HfO₂ with an oxide layer of 75% Th and 25% B", "family": "dipole layers between amorphous silica and largely crystalline hafnia", "design": {"dopant": "B", "codopant": "Th", "share": 75}, "added_cations_1e14_per_cm2": {"B": 1.81, "Th": 5.44}, "method": "Learned potentials made this structure. NEP89 quenched the two films, and PET-MAD relaxed them, and then, with every mass set to 25 u, melted the middle of the stack at 5000 K, held it at 3200 K for 4.5 ps, cooled it to 1400 K in 9 ps and then to 100 K, and relaxed it. r²SCAN at 500 eV (PAW, Γ point, dipole correction) then relaxed it for up to 12 steps, towards 0.12 eV/Å. Atoms tagged 0 stayed where the potentials put them, and those tagged 2 moved as one body. The undoped stacks' and crystalline oxides' values were calculated beforehand in the DFT code, with the same PAW files. A threshold shift is the vacuum step of a blank, which is the same stack with a layer of HfO₂, less this stack's.", "check_against_measurements": "This method missed its check: for six elements, differences between mean shifts were 0.32 V off, where 0.25 was allowed and predicting no change gives 0.44. That supports a large change's direction, and not its size. The other quantities are unchecked. No measured shift was compared for B. No measured shift was compared for Th.", "limits": "There is no silicon channel, gate metal or fixed charge, and the layer was put at the interface by hand. The potentials have no explicit long-range electrostatics. PET-MAD's energies favour large dipoles more than r²SCAN's do, so it probably exaggerates differences between layers. The slab's free faces can set its gap. The melt's height is fixed by an assumed volume for each oxide, which the added thickness mostly repeats.", "note": "This is one small glass. Its step scatters from glass to glass by 0.6 to 1.2 V, depending on the layer, so only the mean of many is a prediction. A state's shares are as the DFT code divides it among the atoms, and another division would give other shares.", "zero_of_the_shifts": "The blank only adds HfO₂ to HfO₂, which should shift nothing, yet its vacuum step lies 0.26 ± 0.05 V from that of the stack with no layer, for an unknown cause. So the zero of these shifts is unsure by about that much, and those from the blank were mostly more negative than the measured ones.", "threshold_shift_of_all_cells_V": {"mean": -0.376, "standard_error": 0.064, "cells": 128, "mean_from_the_stack_with_no_layer": -0.111}, "r2SCAN": {"vacuum_step_hafnia_less_silica_eV": -1.429, "slab_gap_eV": 4.213, "highest_filled_state_shares": {"Si": 0.0, "O": 0.96, "Hf": 0.04, "Th": 0.0, "B": 0.0}, "lowest_empty_state_shares": {"Si": 0.0, "O": 0.4, "Hf": 0.6, "Th": 0.01, "B": 0.0}, "threshold_shift_V": -0.097, "largest_force_left_eV_per_angstrom": 0.103, "dopants": {"B": {"effective_coordination_number": 2.99, "oxygen_bond_angstrom": 1.373, "share_of_its_oxygens_on_Si": 0.33, "share_of_its_oxygens_on_Hf": 0.5}, "Th": {"effective_coordination_number": 5.65, "oxygen_bond_angstrom": 2.349, "share_of_its_oxygens_on_Si": 0.36, "share_of_its_oxygens_on_Hf": 0.6}}, "Si_O_Si_bridges": 42, "oxygens_on_one_Si": 12, "O_O_bonds": 0}, "structure_from_the_learned_potentials": {"cell_angstrom": [10.5, 10.5, 30.0], "elements": "Si Si O O Si O Si O Si Si O O O O O O Si O O Si O O Si O O O O O Si O O O O Si O O Si Si O O Si O Si Si O O Si Si O O O O O O Si O O O O O O O Si O O Si O Si Si O O Si O O O Hf Hf O Hf Hf O Hf Hf O O O O O O Hf O O O O O O O O O Hf Hf O O O Hf Hf O O O Hf O O O O Hf O Hf O O Hf Hf O Hf Hf Hf Hf O O O O O Hf O Hf O O O O O Hf O O O Hf O O Th O O O B O Th O O O Th Th Th O O O O Th O O B", "tags": "10101111000111100010000110110000000110011110001110101001110001100001000111221222111212212211122122212112111212222121112212112121112222112121112211111111111111111111111", "positions_angstrom": [[9.776, 4.181, 11.8], [3.743, 7.962, 6.489], [8.633, 5.332, 11.716], [6.683, 7.696, 8.384], [9.284, 9.28, 12.75], [1.143, 7.529, 9.923], [7.103, 5.653, 12.104], [2.744, 5.625, 9.543], [7.82, 4.75, 7.542], [2.595, 2.684, 7.818], [5.491, 1.182, 6.655], [8.768, 1.852, 15.096], [9.462, 10.045, 16.924], [2.121, 10.229, 12.457], [5.909, 0.182, 11.175], [7.615, 5.301, 9.06], [2.109, 6.927, 8.798], [10.08, 1.79, 8.655], [6.372, 6.516, 10.899], [6.416, 6.373, 9.268], [4.412, 10.348, 8.617], [3.906, 3.559, 8.137], [4.159, 0.345, 7.081], [5.032, 10.3, 13.702], [7.059, 1.434, 13.328], [9.396, 4.462, 7.378], [6.32, 4.218, 12.352], [4.713, 2.122, 12.605], [6.806, 7.455, 6.772], [1.114, 6.364, 7.666], [6.284, 1.548, 9.152], [2.072, 2.208, 9.255], [2.573, 7.153, 5.637], [4.028, 4.717, 9.258], [5.128, 5.672, 8.606], [10.236, 3.677, 10.318], [0.026, 8.699, 9.81], [6.64, 1.864, 7.586], [7.368, 5.939, 6.516], [3.908, 4.494, 13.208], [8.675, 1.663, 13.482], [10.051, 8.633, 14.026], [1.973, 0.331, 10.971], [9.496, 8.738, 6.844], [3.752, 9.564, 6.189], [1.523, 3.654, 7.145], [5.724, 0.818, 12.652], [0.528, 2.346, 9.843], [4.424, 3.919, 10.601], [0.493, 5.216, 5.449], [7.695, 8.999, 12.957], [6.892, 3.44, 7.309], [0.604, 4.815, 12.4], [9.544, 8.254, 8.405], [1.056, 6.641, 6.074], [9.674, 8.808, 11.195], [1.105, 9.974, 9.816], [0.887, 1.555, 11.209], [3.296, 7.754, 8.053], [2.926, 1.389, 6.928], [8.011, 1.134, 7.189], [3.534, 0.772, 10.626], [4.773, 3.698, 12.15], [10.473, 7.84, 5.892], [5.292, 7.533, 6.156], [9.605, 1.288, 7.161], [10.063, 10.273, 6.779], [5.022, 0.648, 9.886], [0.107, 3.94, 6.441], [7.954, 8.522, 6.302], [10.096, 2.412, 6.052], [2.883, 7.246, 14.347], [0.802, 2.204, 20.923], [7.386, 7.616, 19.252], [1.897, 4.048, 22.734], [8.617, 0.547, 24.116], [9.975, 1.617, 16.772], [4.616, 7.552, 22.541], [3.37, 0.549, 24.125], [6.031, 2.298, 23.015], [4.344, 3.234, 15.862], [7.838, 9.232, 17.693], [1.256, 4.834, 16.524], [9.868, 4.051, 22.53], [5.995, 0.283, 18.514], [9.867, 0.55, 22.534], [4.666, 2.302, 24.492], [4.621, 5.966, 19.201], [4.616, 0.552, 22.538], [0.784, 5.799, 23.016], [7.073, 4.266, 16.069], [2.881, 6.302, 15.723], [8.506, 2.049, 20.572], [9.865, 7.55, 22.531], [1.896, 7.551, 22.736], [2.046, 5.824, 18.065], [9.914, 2.301, 24.49], [7.474, 9.3, 24.54], [7.474, 5.795, 24.545], [6.817, 0.673, 20.279], [6.031, 9.299, 23.018], [10.197, 3.678, 17.141], [9.462, 0.404, 12.874], [2.224, 2.299, 24.551], [9.328, 7.837, 20.222], [2.05, 2.378, 19.348], [6.318, 5.561, 20.98], [2.225, 9.3, 24.55], [4.646, 8.418, 18.827], [3.369, 7.549, 24.127], [7.146, 0.549, 22.724], [4.616, 4.056, 22.54], [1.896, 0.549, 22.737], [4.818, 3.061, 18.145], [0.783, 2.298, 23.019], [3.096, 3.765, 20.228], [5.674, 7.465, 20.246], [6.003, 2.481, 20.843], [9.915, 9.295, 24.49], [8.62, 7.545, 24.117], [8.168, 4.154, 20.738], [7.473, 2.296, 24.539], [3.929, 10.152, 18.066], [3.604, 6.962, 17.653], [0.782, 9.298, 23.019], [10.056, 0.675, 20.362], [7.146, 4.049, 22.725], [0.404, 1.242, 18.598], [3.142, 0.803, 19.4], [6.069, 9.384, 20.943], [7.143, 7.547, 22.732], [3.369, 4.049, 24.126], [9.915, 5.796, 24.487], [8.619, 4.046, 24.115], [9.285, 5.784, 20.369], [8.443, 9.961, 19.725], [4.666, 5.8, 24.502], [2.554, 8.745, 17.435], [2.223, 5.8, 24.546], [4.953, 4.106, 19.999], [7.912, 7.681, 16.404], [7.372, 4.299, 18.972], [4.668, 9.301, 24.496], [6.029, 5.796, 23.023], [9.78, 7.848, 18.354], [1.006, 0.654, 15.68], [0.352, 8.5, 16.123], [6.796, 10.056, 16.146], [8.153, 1.68, 17.709], [1.39, 4.383, 14.578], [3.867, 3.142, 17.139], [4.141, 0.577, 16.333], [6.398, 8.445, 14.568], [2.382, 8.736, 14.757], [9.154, 2.987, 12.7], [5.313, 6.777, 16.455], [2.769, 0.484, 14.412], [5.251, 5.168, 14.901], [8.405, 5.565, 17.369], [10.332, 6.224, 16.219], [4.42, 7.298, 13.878], [2.503, 3.135, 17.386], [0.242, 9.279, 20.825], [6.48, 1.865, 16.474], [6.928, 6.335, 13.572], [1.807, 6.493, 13.416], [1.302, 5.201, 13.498]]}, "structure_after_r2SCAN": {"cell_angstrom": [10.5, 10.5, 30.0], "elements": "Si Si O O Si O Si O Si Si O O O O O O Si O O Si O O Si O O O O O Si O O O O Si O O Si Si O O Si O Si Si O O Si Si O O O O O O Si O O O O O O O Si O O Si O Si Si O O Si O O O Hf Hf O Hf Hf O Hf Hf O O O O O O Hf O O O O O O O O O Hf Hf O O O Hf Hf O O O Hf O O O O Hf O Hf O O Hf Hf O Hf Hf Hf Hf O O O O O Hf O Hf O O O O O Hf O O O Hf O O Th O O O B O Th O O O Th Th Th O O O O Th O O B", "tags": "10101111000111100010000110110000000110011110001110101001110001100001000111221222111212212211122122212112111212222121112212112121112222112121112211111111111111111111111", "positions_angstrom": [[9.834, 4.209, 11.745], [3.743, 7.962, 6.489], [8.685, 5.348, 11.646], [6.683, 7.696, 8.384], [9.328, 9.292, 12.686], [1.152, 7.536, 9.918], [7.163, 5.644, 12.053], [2.745, 5.622, 9.547], [7.82, 4.75, 7.542], [2.595, 2.684, 7.818], [5.491, 1.182, 6.655], [8.847, 1.846, 15.023], [9.595, 10.0, 16.748], [2.172, 10.171, 12.384], [5.929, 0.137, 11.132], [7.615, 5.301, 9.06], [2.109, 6.927, 8.798], [10.08, 1.79, 8.655], [6.385, 6.521, 10.896], [6.416, 6.373, 9.268], [4.412, 10.348, 8.617], [3.906, 3.559, 8.137], [4.159, 0.345, 7.081], [5.136, 10.295, 13.666], [7.144, 1.449, 13.235], [9.396, 4.462, 7.378], [6.375, 4.207, 12.296], [4.793, 2.102, 12.562], [6.806, 7.455, 6.772], [1.114, 6.364, 7.666], [6.284, 1.548, 9.152], [2.072, 2.208, 9.255], [2.573, 7.153, 5.637], [4.028, 4.717, 9.258], [5.128, 5.672, 8.606], [10.278, 3.682, 10.276], [0.05, 8.712, 9.77], [6.64, 1.864, 7.586], [7.368, 5.939, 6.516], [3.953, 4.487, 13.124], [8.757, 1.679, 13.413], [10.091, 8.595, 13.928], [1.998, 0.318, 10.928], [9.496, 8.738, 6.844], [3.752, 9.564, 6.189], [1.523, 3.654, 7.145], [5.813, 0.799, 12.6], [0.537, 2.331, 9.837], [4.465, 3.882, 10.558], [0.493, 5.216, 5.449], [7.733, 9.048, 12.867], [6.892, 3.44, 7.309], [0.665, 4.85, 12.321], [9.544, 8.254, 8.405], [1.056, 6.641, 6.074], [9.701, 8.84, 11.139], [1.142, 9.98, 9.748], [0.904, 1.532, 11.194], [3.296, 7.754, 8.053], [2.926, 1.389, 6.928], [8.011, 1.134, 7.189], [3.556, 0.824, 10.61], [4.83, 3.674, 12.092], [10.473, 7.84, 5.892], [5.292, 7.533, 6.156], [9.605, 1.288, 7.161], [10.063, 10.273, 6.779], [5.03, 0.653, 9.873], [0.107, 3.94, 6.441], [7.954, 8.522, 6.302], [10.096, 2.412, 6.052], [2.987, 7.255, 14.245], [0.939, 2.185, 20.756], [7.562, 7.582, 19.097], [2.044, 4.027, 22.553], [8.764, 0.526, 23.935], [10.098, 1.568, 16.653], [4.762, 7.532, 22.36], [3.517, 0.528, 23.944], [6.178, 2.278, 22.834], [4.41, 3.123, 15.661], [7.961, 9.27, 17.564], [1.334, 4.801, 16.411], [10.015, 4.031, 22.349], [6.065, 0.301, 18.404], [10.014, 0.529, 22.353], [4.813, 2.282, 24.311], [4.684, 5.971, 19.14], [4.763, 0.532, 22.357], [0.931, 5.778, 22.835], [7.146, 4.186, 15.94], [2.925, 6.33, 15.631], [8.657, 2.036, 20.429], [10.012, 7.53, 22.35], [2.043, 7.53, 22.554], [2.152, 5.745, 17.964], [10.061, 2.281, 24.309], [7.621, 9.279, 24.358], [7.62, 5.774, 24.364], [6.963, 0.665, 20.117], [6.178, 9.278, 22.837], [10.266, 3.649, 17.028], [9.54, 0.412, 12.824], [2.37, 2.279, 24.37], [9.5, 7.804, 20.033], [2.187, 2.355, 19.192], [6.491, 5.538, 20.802], [2.372, 9.279, 24.369], [4.879, 8.385, 18.6], [3.516, 7.529, 23.946], [7.293, 0.528, 22.543], [4.763, 4.036, 22.359], [2.043, 0.529, 22.556], [4.897, 3.076, 17.949], [0.93, 2.278, 22.838], [3.248, 3.717, 20.07], [5.84, 7.45, 20.068], [6.145, 2.472, 20.671], [10.062, 9.275, 24.309], [8.767, 7.525, 23.936], [8.284, 4.117, 20.554], [7.62, 2.276, 24.358], [4.033, 10.107, 17.976], [3.685, 6.924, 17.563], [0.929, 9.278, 22.838], [10.196, 0.65, 20.194], [7.293, 4.029, 22.544], [0.552, 1.206, 18.447], [3.265, 0.782, 19.302], [6.219, 9.362, 20.768], [7.29, 7.526, 22.551], [3.516, 4.028, 23.945], [10.062, 5.776, 24.306], [8.766, 4.026, 23.934], [9.422, 5.719, 20.112], [8.582, 9.93, 19.579], [4.813, 5.779, 24.321], [2.652, 8.701, 17.384], [2.37, 5.779, 24.365], [5.092, 4.092, 19.813], [7.996, 7.683, 16.311], [7.436, 4.215, 18.803], [4.815, 9.281, 24.315], [6.176, 5.776, 22.842], [9.986, 7.848, 18.202], [1.11, 0.663, 15.561], [0.472, 8.443, 15.994], [6.886, 10.051, 16.043], [8.275, 1.503, 17.64], [1.506, 4.378, 14.466], [3.939, 3.084, 16.945], [4.221, 0.52, 16.256], [6.499, 8.418, 14.508], [2.5, 8.746, 14.667], [9.228, 3.016, 12.658], [5.399, 6.653, 16.386], [2.895, 0.503, 14.314], [5.328, 5.116, 14.799], [8.478, 5.54, 17.214], [10.404, 6.175, 16.109], [4.528, 7.282, 13.801], [2.582, 3.081, 17.207], [0.398, 9.262, 20.661], [6.591, 1.848, 16.399], [7.033, 6.306, 13.529], [1.918, 6.502, 13.311], [1.404, 5.212, 13.398]]}, "run_times": ["melt and quench of 2 cells with the learned potential PET-MAD, 64 runs (167 atoms): 2,367 to 5,486 s each on 4 vCPUs (AMD EPYC, Intel Xeon).", "r²SCAN relaxation, 128 runs (167 atoms): 151 to 1,305 s each on 16 vCPUs (AMD EPYC, Intel Xeon).", "HSE06 single point, 4 runs (167 atoms): 779 to 1,494 s each on 16 vCPUs (AMD EPYC, Intel Xeon)."]}